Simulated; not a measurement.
{"film": "amorphous In–Nb oxide (In:Nb = 5:1)", "defect": "an oxygen vacancy", "series": "Oxygen vacancies in amorphous In–Nb oxide (In:Nb = 5:1), from site to site", "method": "Plane-wave PAW DFT in our DFT code, at the one k-point (¼, ¼, ¼) and at the film's own fixed lattice. r²SCAN found the structures, with the middle of a smooth cutoff at 330 eV in the searches and then at 540 eV. HSE06, DD-PBE0 and HISS are single points at those structures, at 510 eV. DD-PBE0 has 1/ε∞ = 0.242 of exact exchange, by the film's calculated ε∞, and HISS is a double range-separated hybrid. An even number of electrons was relaxed without spin, and then tested for a lower magnetic state in r²SCAN, but in the hybrids' single points only at saddles with a narrow gap, and where Nb has about a fifth or more of r²SCAN's highest filled level. \"HSE06, relaxed\" is no single point, but has each structure converged again in HSE06. At each charge DFT relaxed starting structures about the site, and for a full shell that stayed there a learned potential proposed more. The lowest form at the site was taken, which needn't be the lowest in the cell. Where hops were searched, it then settled, step by step, into any lower minimum that it reaches with its electrons kept, either over less than 0.2 eV or, if that minimum is no hop away, by a way no higher than its lowest hop. Values are for the settled form unless they say otherwise. No search was made for single electrons on one or two Nb ions, which r²SCAN may not hold. A vacancy lies at that O site of the perfect film which is left over when all O are matched to those by the least movement, so it can move while trapped electrons stay on some of the same metals. An ionised one often settles at another site, and its main level then includes that move. Annealing, which wasn't done, would let an ionised one find lower sites and the glass close up further about it, and so raise its levels. Where no other start held two electrons, some moved metals or an O by 1 to 3 Å to make room for them, and how fast such a form arises is unknown. A formation energy has the Fermi level at the conduction edge, counts O from ½O₂ and H from ½H₂ at rest, and has Kumagai and Oba's correction for a charge's images. A level (q/q′) is the Fermi level at which those charges tie. Levels are counted from the same method's conduction edge in the perfect cell, with its atoms at rest, so a negative one is in the gap and a positive one in the band. That edge is at Γ, from a 2×2×2 mesh. Electrons that spread over more than a quarter of the atoms are the band's, and give no value. Atoms' shares and charges, lengths and harmonic wavenumbers are r²SCAN's. A free energy adds the ideal gas and three modes for each atom that comes or goes, and no other change in the film's vibrations or edges. To see whether the glass itself had relaxed, each full shell's form was undone, with any missing O put back in the best of up to 25 holes. A form one hop away wasn't, and may include such a gain. It's the end of one of the lowest few hops, and others may end lower. A metal counts as bonded to O and to H within 2.65 and 2.45 Å for In and 2.65 and 2.35 Å for Nb. A bond to O is broken or made if it passes that by 0.15 Å on both sides. Coordinates are in Å from the O, the vacant site, the H or the middle of two H.", "film's_making": "The film is modelled by 6 cubic and periodic cells of 160 atoms, with no surface and no hydrogen of their own. They're fully oxidised (In at +3, Nb at +5), so no cation dopes them, and they have no carriers. A learned potential cooled each from a melt, at 30 K/ps from 1,900 to 700 K, at no pressure. Its cations began mixed at random, and cells so small can't show whether they would separate. r²SCAN relaxed the cells to zero pressure, though a cube keeps a shear stress, mostly of 1 to 2 GPa, and aged them: it put a vacancy (neutral, and +2) or a proton at each O, or a hydride beside each metal atom, relaxed, undid that and relaxed again, and kept forms that were over 0.04 eV lower with no O–O or metal–metal bond. A wider search can still find lower ones. A sputtered or ALD film isn't made so, and its structure may differ.", "known_errors": "A random sample of defects was repeated, across some tens of amorphous oxides of In or Sn with various other cations. At the same structures, 34 r²SCAN levels differed in VASP by 0.03 eV, and 70 formation energies by 0.05 (root mean squares; 2 and 4% of the gap). From each method's conduction edge, 136 levels lay on average 0.53 eV higher in r²SCAN than in the RPA with G₀W₀'s edge, and 0.38 higher in HSE06 (20 and 14% of G₀W₀'s gap). DD-PBE0's and HISS's differed from the RPA's by 2 and 4% of it (root mean squares), though their gaps are 19 and 23% wider. None of those was a one-electron level, or that of a hydroxyl's own search. The following tests are of the same methods in amorphous In–Ga–Zn oxides, and not in this film. At 34 sites r²SCAN's search was repeated with twice the effort and another seed. Of their 60 forms, 49 kept their energy within 0.05 eV. Seven came out lower, by up to 0.4 eV (about 30% of r²SCAN's gap), and four higher, by up to 0.75. Forms in five compositions were relaxed again in cells eight times as large, in r²SCAN at the lower cutoff and with no new search. Some bare vacancies then gave their electrons to the band, and fell by 0.4 to 1.5 eV (30% of r²SCAN's gap or more), so the small cell can hold forms that a film wouldn't. They were all three neutral ones whose filled level lay within 0.3 eV of the conduction edge, three of 13 from there to 0.7, and seven of nine at +1 within 0.6, but none of 13 deeper forms. With electrons kept at the defect, 39 levels moved by 0.05 eV (root mean square; 4% of that gap), and 81 formation energies by 0.06, but 20 others, in which more than five atoms move over 0.5 Å, by 0.18 (15%). Where the ionised vacancy barely stays at its site, how far it settles depends on the search. ", "lab_check": "Nothing that this method gives for defects in this film has been checked against measurements. Against six measured amorphous oxides with Sn or Mg, HSE06's gaps were on average 31% too narrow, and HISS's and DD-PBE0's 12 and 15% off (root mean squares). What follows is of the same method in oxides of In, Ga and Zn alone. We found no measured thermodynamic level or formation energy of this defect in an amorphous film, so those and their trends with composition are unchecked. In crystalline ZnO, each method makes the vacancy deep, with no stable +1 charge, as is observed. Its filled level's depth there was 32% (1.0 eV) less than its absorption peak's energy in HSE06, which misses our bar of 0.8 eV, and 9 to 11% less in DD-PBE0 and HISS. With no bar set, 53 neutral vacancies' filled levels in amorphous InGaZnO₄ were compared with the mean optical depths of states in two sorts of transistor, which were put down to vacancies only by comparison with DFT. On average HSE06's were 17 and 31% too shallow, DD-PBE0's 36 and 13% too deep, and HISS's within 15%. HSE06's gap of amorphous InGaZnO₄ is 21% under measured ones, and DD-PBE0's and HISS's are 8 to 9% over.", "cell": {"atoms": "In50 Nb10 O100", "side_Å": 12.75, "film's_density_g/cm³": 6.45}, "site": "cell 1, site 144 (In3), an O that was chosen at random, apart from its cell's others", "that_O_in_the_perfect_film": {"its_metals_(and_how_many_O_each_has)": "In at 2.10 Å (5 O), In at 2.12 Å (5 O), In at 2.12 Å (6 O)", "Bader_charge_e": -1.24, "electron's_potential_energy_over_the_mean_at_O_eV": 0.03, "atoms_within_3.5_Å_xyz": "O 0.00 0.00 0.00; In -1.10 0.65 -1.67; In -0.37 -2.07 -0.23; In -0.25 1.02 1.84; O 1.20 -0.84 -2.04; Nb 2.52 -0.29 -0.81; O 2.32 -0.80 1.06; O -2.36 0.15 1.74; O -1.82 -1.61 -1.69; O -1.41 2.53 0.68; O 2.39 1.70 -0.93; O 1.77 1.69 2.03; O 0.36 -0.70 3.12; O -0.39 2.70 -1.84; O 0.57 -2.98 1.44"}, "cell's_gap_eV": {"r²SCAN": 1.8, "HSE06": 2.76, "DD-PBE0": 3.39, "HISS": 3.65, "HSE06, relaxed": 2.82}, "calculated_static_permittivity_in_the_correction": 19.2, "charges": [{"charge": "+2", "starting_structures": "22, of which 22 went to another place or bonding", "has_settled_at_another_O_site": {"its_metals_(and_how_many_O_each_has)": "Nb at 1.88 Å (6 O), In at 2.15 Å (5 O)", "Bader_charge_e": -1.2, "electron's_potential_energy_over_the_mean_at_O_eV": -0.03}, "from_the_chosen_site_Å": 2.52, "film's_change": {"furthest_move": "O by 1.38 Å", "move_over_0.5_Å": "6 O and 1 In", "bonds_broken": "7 In–O and 1 Nb–O", "bonds_made": "6 In–O"}, "atoms_within_3.5_Å_xyz": "O -0.51 0.51 1.17; Nb 1.39 0.30 1.38; O 2.14 0.44 -0.45; In 0.76 0.07 -2.13; O -0.75 -1.34 -1.96; O 1.64 -1.56 1.27; In -1.70 -1.20 1.93; In -2.43 1.54 0.55; O -3.00 -0.60 0.37; O 1.64 2.45 1.02; O 0.56 2.18 -2.17; In -0.26 -3.06 -0.83; O -2.36 1.47 -1.60; O -0.72 -2.92 1.16; O 1.87 -2.49 -1.16", "formation_energy_eV": {"r²SCAN": 2.49, "HSE06": 2.59, "DD-PBE0": 3.19, "HISS": 3.57, "HSE06, relaxed": 2.66}, "of_which_the_images'_correction_in_r²SCAN_eV": 0.2, "formation_energy_at_the_chosen_site,_before_it_settles_eV": {"r²SCAN": 2.94, "HSE06": 3.1, "DD-PBE0": 3.7, "HISS": 4.25, "HSE06, relaxed": 3.14}}, {"charge": "+1", "starting_structures": "3, of which 3 gave electrons to the conduction band", "no_form": "r²SCAN found none here, and the hybrids weren't tried."}, {"charge": "0", "starting_structures": "34, of which 10 gave electrons to the conduction band", "trapped_electrons": {"of_the_highest_filled_level": "In with 4 O has 18% (and gains 0.53 e), In with 5 O has 13% (and gains 0.35 e), In with 5 O has 8% (and gains 0.23 e)", "closest_of_those_metals": "In–In at 2.94 Å, against 3.16 in the perfect film"}, "film's_change": {"furthest_move": "O by 0.33 Å", "bonds_made": "1 In–O"}, "atoms_within_3.5_Å_xyz": "In -0.40 -1.89 -0.11; In -0.98 0.58 -1.61; In -0.26 0.97 1.81; O 1.14 -0.54 -1.93; O 2.24 -0.69 0.94; Nb 2.72 -0.31 -0.89; O -2.35 0.14 1.74; O -1.38 2.52 0.69; O -1.86 -1.71 -1.70; O 1.73 1.72 2.00; O 2.50 1.74 -0.95; O 0.36 -0.69 3.12; O -0.34 2.68 -1.82; O 0.53 -3.00 1.52", "trapped_electrons'_Kohn–Sham_level_eV": {"r²SCAN": -0.59, "HSE06": -1.06, "DD-PBE0": -1.68, "HISS": -1.49, "HSE06, relaxed": -1.15}, "formation_energy_eV": {"r²SCAN": 3.66, "HSE06": 3.43, "DD-PBE0": 3.44, "HISS": 3.95, "HSE06, relaxed": 3.43}}], "level_(+2/0)_from_the_conduction_edge_eV": {"r²SCAN": 0.59, "HSE06": 0.42, "DD-PBE0": 0.13, "HISS": 0.19, "HSE06, relaxed": 0.39}, "stable_charge_at_the_conduction_edge,_before_any_hop": {"r²SCAN": "+2", "HSE06": "+2", "DD-PBE0": "+2", "HISS": "+2", "HSE06, relaxed": "+2"}, "those_methods_agree_on_it": true, "levels_with_every_charge_at_the_chosen_site_eV": {"(+2/0)": {"r²SCAN": 0.36, "HSE06": 0.16, "DD-PBE0": -0.13, "HISS": -0.15, "HSE06, relaxed": 0.15}}, "notes": ["At charge 0, r²SCAN's search found a way under 0.2 eV high on which it gives electrons to the conduction band."], "note_on_the_runs": "A run of rough relaxations has up to four, with the time of all and the steps of the longest.", "run_times": ["rough r²SCAN relaxations of a search, in our DFT code, 34 runs (159 to 160 atoms): 91 to 2,650 s each on 4 vCPUs (AMD EPYC, Intel Xeon).", "relaxations with a learned potential, and not DFT (159 atoms): 5 s on one shared H100.", "r²SCAN relaxation and single point, in our DFT code, 4 runs (159 to 160 atoms): 440 to 1,182 s each on 8 vCPUs (Intel Xeon).", "single points in HSE06, DD-PBE0, HISS, with the search for lower states, in our DFT code, 4 runs (159 to 160 atoms): 633 to 813 s each on 16 vCPUs (AMD EPYC).", "HSE06 relaxation and single point, in our DFT code, 4 runs (159 to 160 atoms): 403 to 734 s each on 16 vCPUs (AMD EPYC, Intel Xeon).", "the molecule O₂ in each method, in our DFT code (2 atoms): 290 s on 8 vCPUs (AMD EPYC).", "r²SCAN force constants by finite differences, in our DFT code (160 atoms): 269 s on 8 vCPUs (Intel Xeon).", "single points in r²SCAN, HSE06, DD-PBE0, HISS, with the search for lower states, in our DFT code (160 atoms): 2,046 s on 32 vCPUs (AMD EPYC).", "single points in HSE06, with the search for lower states, in our DFT code (160 atoms): 37 s on one H100."]}